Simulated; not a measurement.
{"formula": "CsKCdCl4", "space_group": "P2_1/m", "property": "relaxed structure and formation energy", "method": {"name": "r²SCAN+rVV10", "program": "dft"}, "notes": ["A learned potential took the relaxation's first steps, and DFT finished it. No distortion of lower symmetry was looked for, except any that an order of spins or orbitals brings, so the crystal may be unstable against one.", "The hull is built from a list of measured and predicted phases of these elements, in the same method. Most of those were relaxed by a learned potential and then loosely by DFT, which in a few left the potential's cell as it was.", "A label such as Cl1 counts that element's sites, in the structure's order.", "The formation energy is relative to bcc Cs, bcc K, hcp Cd and Cl₂ molecules.", "Our list of phases has no other structure of this formula, so none was compared.", "The gap of a halide in r²SCAN+rVV10 is typically 25 to 35% too narrow, by our tests."], "values": {"formation_energy_eV_per_atom": -1.924, "energy_above_hull_meV_per_atom": 63, "cohesive_energy_eV_per_atom": 3.11, "band_gap_eV": 4.44, "gap_is_direct": true, "least_direct_gap_eV": 4.44, "density_g_per_cm3": 3.08, "volume_Å3_per_atom": 32.79, "magnetic_order": "none", "dimensions_of_bonding": 3, "is_polar": false, "nearest_neighbours_Å": {"Cd–Cl": 2.44, "K–Cl": 3.12, "Cs–Cl": 3.36}, "neighbours": {"Cs": "8 Cl at 3.36 to 3.75 Å", "K": "8 Cl (6 at 3.12 to 3.21 and 2 at 3.89 Å) and 2 Cd at 3.77 and 3.81 Å [1 more Cl at 4.60 Å]", "Cd": "4 Cl (1 at 2.44, 1 at 2.46 and 2 at 2.47 Å) [CdCl₄ tetrahedron, angles 97 to 113°]", "Cl1": "1 Cd at 2.46 Å, 1 K at 3.21 Å and 3 Cs (1 at 3.46 and 2 at 3.75 Å)", "Cl2": "1 Cd at 2.44 Å, 3 K (1 at 3.12 and 2 at 3.89 Å) and 1 Cs at 3.36 Å", "Cl3": "1 Cd at 2.47 Å, 2 K at 3.17 and 3.18 Å and 2 Cs at 3.55 and 3.58 Å"}, "lowest_mixture_of_other_formulas": [{"formula": "Cs4Cd3Cl10", "space_group": "I4/mmm", "share_of_atoms": 0.607, "formation_energy_eV_per_atom": -1.925, "structure_is_from": "Alexandria"}, {"formula": "K4CdCl6", "space_group": "R-3c", "share_of_atoms": 0.393, "formation_energy_eV_per_atom": -2.081, "structure_is_from": "the Materials Project"}], "energy_above_that_mixture_meV_per_atom": 63}, "structure": {"cell": {"a": 7.28, "b": 7.14, "c": 9.303, "beta": 108.28}, "sites": [["Cs", "2e", 0.2444, 0.25, 0.4421], ["K", "2e", 0.2769, 0.25, 0.9421], ["Cd", "2e", 0.7313, 0.25, 0.8221], ["Cl", "2e", 0.9118, 0.25, 0.6384], ["Cl", "2e", 0.942, 0.25, 0.085], ["Cl", "4f", 0.5054, 0.0097, 0.2295]], "relaxed_in": "r²SCAN+rVV10", "before_relaxation": {"source": "a calculated one from the Alexandria database", "space_group": "P2_1/m", "cell": {"a": 7.641, "b": 7.471, "c": 9.435, "beta": 107.69}, "sites": [["Cs", "2e", 0.2391, 0.25, 0.4406], ["K", "2e", 0.2841, 0.25, 0.9444], ["Cd", "2e", 0.7428, 0.25, 0.8235], ["Cl", "2e", 0.9283, 0.25, 0.647], ["Cl", "2e", 0.9502, 0.25, 0.0815], ["Cl", "4f", 0.4863, 0.0011, 0.2289]]}}, "notes_on_the_results": {"notes": ["No moments survive from a start with parallel spins.", "The band gap is direct, at Γ."], "on_the_method": {"known_error": "On compounds with a large volume per atom in our tests, it missed measured formation enthalpies by 0.06 eV per atom and volumes by 1.7% on average. Its competing phases and elements may have used any of our builds. Put on one zero, their energies agreed within 0.13 meV per atom in nine of ten, but about one magnetic run in fifty ended in another state."}}, "run_times": {"relaxation_and_ground_state": ["The learned potential PET-MAD, first guess at the structure, which DFT may not use (14 atoms): 7 s on 4 vCPUs (AMD EPYC).", "r²SCAN+rVV10 single point (14 atoms, 24 k-points, spin-polarised): 15 s on 4 vCPUs (AMD EPYC).", "r²SCAN+rVV10 single point (14 atoms, 90 k-points): 14 s on 16 vCPUs (Intel Xeon).", "r²SCAN+rVV10 relaxation (14 atoms, 24 k-points, 6 steps): 11 s on 16 vCPUs (Intel Xeon).", "r²SCAN+rVV10 single point with band energies (14 atoms, 24 k-points, bands at 75 k-points): 12 s on 16 vCPUs (Intel Xeon).", "r²SCAN+rVV10 single point with band energies (14 atoms, 24 k-points, bands at 12 k-points): 9 s on 4 vCPUs (AMD EPYC).", "Together these used 12 vCPU-minutes."]}}